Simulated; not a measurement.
{"property": "hyperfine couplings of a paramagnetic defect, as ESR and ENDOR would see them", "host": "4H-SiC", "formula": "SiC", "defect": "Pd on a site of Si", "symbol": "Pd_Si", "charge": -2, "spin_S": "1", "lies_on": "the hexagonal site of Si", "method": "Every coupling is calculated by DFT, and not measured, in the plane-wave PAW program VASP 6.6.1 (a patched build), with the tensors as in Szász, Hornos, Marsman and Gali (Phys. Rev. B 88, 075202). Each is under its method's name: the screened hybrid HSE06; DD-PBE0, an unscreened hybrid with a share of 1/ε∞ = 0.151 of exact exchange (with ε∞ from r²SCAN in our DFT code); the meta-GGA r²SCAN; or the GGA PBEsol. With less exact exchange a trapped carrier tends to spread further. The cell has 160 sites, on r²SCAN's lattice from our DFT code, with the Γ point alone, a cutoff of 400 eV and the PAW files C, Pd_sv_GW and Si_GW. The starting structure and the spin came from an earlier search over sites, shapes and spins, in r²SCAN and HSE06 in our DFT code. HSE06 relaxed it at that spin, aiming at forces under 0.05 eV/Å. Each method was then made self-consistent at that one structure and spin, from HSE06's orbitals. To show the one k-point's error, which is probably smaller in the hybrids, PBEsol was also run on a 2×2×2 Monkhorst–Pack mesh. The contact term includes VASP's perturbative term for the core's polarisation at C and Pd, which VASP finds with a GGA's potential in every method. It leaves out the frozen core's polarisation at Si. No quadrupole coupling is given for Pd, as the field gradient there depends too much on the PAW file or on spin–orbit coupling. No zero-field splitting is given, since this method can't give one for spins on heavier atoms or on separate anions. The calculation is scalar-relativistic, with no spin–orbit coupling, and so has no g shift and no orbital term. It has no vibrations either. Nuclear spins, moments and abundances are from EasySpin's table, after Stone (IAEA INDC(NDS)-0658 and 0650).", "lab_check": "For transition-metal guests' own nuclei, the method missed its check against 28 measured couplings: HSE06's median error in a coupling's size was 39%, with 8 within 30%. DD-PBE0's was 39%, r²SCAN's 51% and PBEsol's 48%. Even the 16 d³ and d⁵ ions of V to Fe, which have little orbital moment, were all too small in size in HSE06, by 30 to 57%. The 5 d⁷ and d⁸ ions of Co, Ni and Cu, whose orbital term is left out, were all too large, by 15 to 216%. For nuclei other than transition-metal guests' own, the method passed its check against 73 measured couplings of 45 centres: HSE06's median error in a coupling's size was 7%, with 65 within 30%. DD-PBE0's was 7%, r²SCAN's 10% and PBEsol's 19%. HSE06's median error in 16 measured quadrupole couplings' sizes was 8%, and 58 of 71 centres had the point group of their source's model. Signs weren't checked, and many of the measured values were read from abstracts or from others' tables. Another 8 measured centres have no finished calculation.", "known_error": "In tests in HSE06 on a few centres, the largest coupling of the atom with the most spin changed by up to 7% in a cell twice as large (5 centres, in SiC, AlN, Si₃N₄ and HfO₂), by up to 3% with a higher cutoff and finer grids (9 centres), and by under 1% when relaxed further (10). In the first two of those tests, weaker couplings changed by up to 11% and 6%. All of those were at the Γ point. For five more centres in smaller cells of InGaZnO₄, In₂O₃ and ZnO, three of them at a mean-value point, the higher cutoff and finer grids changed none by over 4%. In narrower gaps the spin reaches further, and the errors are larger: for Se⁺ in Si, in PBEsol, 512 sites on a mesh changed the nearest Si's coupling by about 20%, and a weaker one by over a factor of two. Each PAW file was tested on a few small radicals or free ions, against all-electron X2C in PySCF in the same functional, with the coupling's operator by our own code. Each isotope below has VASP's error in a for the worst test with s-like spin, and for the worst with pure p or d spin, whose a comes from polarisation alone, where there was such a test. Those errors are percentages of the all-electron HSE06 value, and a positive one lies on the side away from zero. With p or d spin, much of r²SCAN's and PBEsol's difference from HSE06 in a is this error in the core's treatment, so b and the atoms' spins compare the functionals more fairly. The field gradients weren't tested in that way. Quadrupole couplings of B, Zn, Ga, Ge and In may be somewhat off. Searching 47 defects again, with three times the random moves, found a state that was over 0.1 eV lower at 5 of their 154 stable charges (3%), all in oxides.", "definitions": "Couplings are for H = S·A·I, with the state's whole spin S, and include the sign of the isotope's magnetic moment. The isotropic part a is the contact term. The axial part b is half of the dipolar principal value of largest size, so an axial tensor has a + 2b along its axis and a − b across it. At g = 2, 28.0 MHz splits a line by 1 mT. Vzz is the electric field gradient's principal value of largest size, and η is |Vxx − Vyy|/|Vzz|. In the methods other than HSE06, b and Vzz are from the principal values whose axes lie nearest to HSE06's. An atom's spin is the net spin, in electrons, of all the space that is nearer to it than to any other atom, so a vacancy's is shared among its neighbours. The parts by angular momentum are those within its PAW sphere, which misses much of a diffuse orbital and can take in some of a neighbour's. Places are in Å from the defect's middle. They and the axes are in the Cartesian frame of the primitive cell below. A small v is a vacancy.", "notes": ["Another state, with S = 0, was relaxed too, and in HSE06 lies 0.09 eV above this one, which is too close to tell which is the ground state.", "Spin lies in the d shell of Pd. Except in high-spin d⁵ and octahedral d³, the missing orbital term can change its couplings by up to a factor of three, or even their sign."], "structure_in_HSE06": {"in_words": "One Pd lies on a 4-fold site of Si, with 4 C at 2.09 to 2.14 Å.", "atoms_as_element_x_y_z_spin": ["Pd 0.00 0.00 0.00 0.78", "C -1.69 -0.98 -0.74 0.23", "C 0.01 1.96 -0.75 0.23", "C 1.70 -0.98 -0.75 0.23", "C 0.00 -0.01 2.14 0.03"]}, "spin_on_all_atoms_by_element": {"HSE06": {"C": 1.0, "Pd": 0.78, "Si": 0.22}, "DD-PBE0": {"C": 1.02, "Pd": 0.73, "Si": 0.24}, "r²SCAN": {"C": 1.06, "Pd": 0.72, "Si": 0.22}, "PBEsol": {"C": 1.07, "Pd": 0.64, "Si": 0.29}, "PBEsol on the mesh": {"C": 1.05, "Pd": 0.65, "Si": 0.3}}, "isotopes": {"¹⁰⁵Pd": {"I": "5/2", "γ/2π_MHz/T": -1.959, "Q_barn": 0.66, "natural_abundance_percent": 22.33, "tests_on_radicals": {"with pure d spin": {"all_electron_a_in_HSE06_MHz": 134, "VASP's_error_percent": {"HSE06": 2, "r²SCAN": 11, "PBEsol": 0}}}}, "¹³C": {"I": "1/2", "γ/2π_MHz/T": 10.708, "natural_abundance_percent": 1.07, "tests_on_radicals": {"with s-like spin": {"all_electron_a_in_HSE06_MHz": 288, "VASP's_error_percent": {"HSE06": 1, "r²SCAN": 9, "PBEsol": 5}}, "with pure p spin": {"all_electron_a_in_HSE06_MHz": 83.2, "VASP's_error_percent": {"HSE06": 5, "r²SCAN": 40, "PBEsol": 19}}, "VASP's_error_in_b_in_HSE06_percent": 3}}, "²⁹Si": {"I": "1/2", "γ/2π_MHz/T": -8.465, "natural_abundance_percent": 4.6832, "tests_on_radicals": {"with s-like spin": {"all_electron_a_in_HSE06_MHz": -416, "VASP's_error_percent": {"HSE06": 1, "r²SCAN": -5, "PBEsol": 2}}, "with pure p spin": {"all_electron_a_in_HSE06_MHz": -145, "VASP's_error_percent": {"HSE06": 3, "r²SCAN": -15, "PBEsol": 8}}, "VASP's_error_in_b_in_HSE06_percent": -1}}}, "about_the_shells": "No symmetry was imposed on the runs. The approximate point group has those of the crystal's operations that keep the nearby atoms within 0.07 Å (0.2 Å in a flexible network, if its bonds match), and the main spins and their couplings within 15%, in HSE06 or on a mesh if one was run. Spins and tensors are averaged over it, since the supercell and its k-point often have less symmetry than the defect. Where they split like nuclei by more than that, the group found is too low. A shell is the nuclei of one element that lie about as far from the defect's middle and whose principal values match within about 5% of the largest, by symmetry or by chance. Its values are their mean, and its place, neighbours and axis are those of one of them. Only the defect's own atoms, those with the most spin and the most strongly coupled are given, and none that lies nearly as close to the defect's image in the next cell. The values are for one frozen structure, whose spin can be gathered on fewer atoms than ESR finds. A real centre that hops or tunnels between like distortions shows their average, and one on another of the host's sites may differ.", "approximate_point_group": "C3v", "shells": [{"nucleus": "¹⁰⁵Pd", "count": 1, "role": "the defect's own and the one with the most spin in HSE06", "place_Å": "0.00 0.00 0.00", "neighbours": "4 C at 2.09 to 2.14 Å", "spin_on_each_atom": {"HSE06": 0.78, "DD-PBE0": 0.732, "r²SCAN": 0.72, "PBEsol": 0.637, "PBEsol on the mesh": 0.649}, "spin_in_its_sphere_in_HSE06": {"s": -0.001, "p": 0.062, "d": 0.573, "f": 0.001}, "isotropic_a_MHz": {"HSE06": 37.6, "DD-PBE0": 31.3, "r²SCAN": 36.4, "PBEsol": 15.0, "PBEsol on the mesh": 14.8}, "core's_part_of_a_in_HSE06_MHz": 11.3, "axial_b_MHz": {"HSE06": 16.2, "DD-PBE0": 15.6, "r²SCAN": 14.9, "PBEsol": 14.3, "PBEsol on the mesh": 14.3}, "principal_values_in_HSE06_MHz": [69.9, 21.4, 21.4], "axis_of_b_in_HSE06": "0.00 0.00 1.00"}, {"nucleus": "¹³C", "count": 3, "place_Å": "-1.69 -0.98 -0.74", "from_the_nearest_atom_with_the_most_spin_Å": 2.09, "neighbours": "3 Si at 1.81 to 1.83 Å and 1 Pd at 2.09 Å", "spin_on_each_atom": {"HSE06": 0.235, "DD-PBE0": 0.236, "r²SCAN": 0.243, "PBEsol": 0.233, "PBEsol on the mesh": 0.227}, "spin_in_its_sphere_in_HSE06": {"s": 0.009, "p": 0.119}, "isotropic_a_MHz": {"HSE06": 18.7, "DD-PBE0": 16.0, "r²SCAN": 23.2, "PBEsol": 11.9, "PBEsol on the mesh": 13.3}, "core's_part_of_a_in_HSE06_MHz": -12.5, "axial_b_MHz": {"HSE06": 10.0, "DD-PBE0": 10.0, "r²SCAN": 10.7, "PBEsol": 9.55, "PBEsol on the mesh": 9.24}, "principal_values_in_HSE06_MHz": [38.7, 10.1, 7.23], "axis_of_b_in_HSE06": "0.85 0.49 0.21"}, {"nucleus": "¹³C", "count": 6, "place_Å": "-4.64 -0.89 -0.65", "from_the_nearest_atom_with_the_most_spin_Å": 4.77, "neighbours": "4 Si at 1.87 to 1.90 Å", "spin_on_each_atom": {"HSE06": 0.026, "DD-PBE0": 0.027, "r²SCAN": 0.028, "PBEsol": 0.031, "PBEsol on the mesh": 0.028}, "spin_in_its_sphere_in_HSE06": {"s": 0.003, "p": 0.015}, "isotropic_a_MHz": {"HSE06": 8.46, "DD-PBE0": 8.65, "r²SCAN": 10.0, "PBEsol": 9.17, "PBEsol on the mesh": 11.0}, "core's_part_of_a_in_HSE06_MHz": -1.34, "axial_b_MHz": {"HSE06": 1.44, "DD-PBE0": 1.51, "r²SCAN": 1.58, "PBEsol": 1.64, "PBEsol on the mesh": 1.39}, "principal_values_in_HSE06_MHz": [11.3, 7.05, 6.99], "axis_of_b_in_HSE06": "0.96 0.23 0.17"}, {"nucleus": "²⁹Si", "count": 3, "place_Å": "-1.52 -0.89 2.52", "from_the_nearest_atom_with_the_most_spin_Å": 3.08, "neighbours": "4 C at 1.80 to 1.90 Å", "spin_on_each_atom": {"HSE06": 0.009, "DD-PBE0": 0.01, "r²SCAN": 0.009, "PBEsol": 0.011, "PBEsol on the mesh": 0.011}, "spin_in_its_sphere_in_HSE06": {"s": 0.002, "p": 0.003, "d": 0.001}, "isotropic_a_MHz": {"HSE06": -8.29, "DD-PBE0": -8.25, "r²SCAN": -8.59, "PBEsol": -7.99, "PBEsol on the mesh": -7.84}, "axial_b_MHz": {"HSE06": -0.55, "DD-PBE0": -0.54, "r²SCAN": -0.54, "PBEsol": -0.51, "PBEsol on the mesh": -0.54}, "principal_values_in_HSE06_MHz": [-9.39, -7.8, -7.7], "axis_of_b_in_HSE06": "0.84 0.49 -0.24"}, {"nucleus": "²⁹Si", "count": 3, "place_Å": "-1.54 -0.89 -2.54", "from_the_nearest_atom_with_the_most_spin_Å": 3.1, "neighbours": "4 C at 1.81 to 1.91 Å", "spin_on_each_atom": {"HSE06": 0.004, "DD-PBE0": 0.005, "r²SCAN": 0.004, "PBEsol": 0.007, "PBEsol on the mesh": 0.007}, "spin_in_its_sphere_in_HSE06": {"s": -0.001, "p": -0.002, "d": 0.004}, "isotropic_a_MHz": {"HSE06": 6.15, "DD-PBE0": 5.59, "r²SCAN": 6.38, "PBEsol": 4.59, "PBEsol on the mesh": 4.41}, "axial_b_MHz": {"HSE06": -0.41, "DD-PBE0": -0.37, "r²SCAN": -0.41, "PBEsol": -0.3, "PBEsol on the mesh": -0.27}, "principal_values_in_HSE06_MHz": [6.85, 6.27, 5.34], "axis_of_b_in_HSE06": "0.62 0.36 0.70"}, {"nucleus": "¹³C", "count": 1, "place_Å": "0.00 -0.01 2.14", "from_the_nearest_atom_with_the_most_spin_Å": 2.14, "neighbours": "3 Si at 1.80 Å and 1 Pd at 2.14 Å", "spin_on_each_atom": {"HSE06": 0.03, "DD-PBE0": 0.032, "r²SCAN": 0.032, "PBEsol": 0.036, "PBEsol on the mesh": 0.041}, "spin_in_its_sphere_in_HSE06": {"s": -0.001, "p": 0.006}, "isotropic_a_MHz": {"HSE06": -3.98, "DD-PBE0": -3.65, "r²SCAN": -1.79, "PBEsol": -2.91, "PBEsol on the mesh": -2.58}, "core's_part_of_a_in_HSE06_MHz": -0.74, "axial_b_MHz": {"HSE06": -0.44, "DD-PBE0": -0.43, "r²SCAN": -0.41, "PBEsol": -0.33, "PBEsol on the mesh": -0.19}, "principal_values_in_HSE06_MHz": [-4.86, -3.54, -3.54], "axis_of_b_in_HSE06": "0.00 0.00 1.00"}, {"nucleus": "¹³C", "count": 3, "place_Å": "3.09 -1.79 -3.20", "from_the_nearest_atom_with_the_most_spin_Å": 4.8, "neighbours": "4 Si at 1.87 to 1.91 Å", "spin_on_each_atom": {"HSE06": 0.008, "DD-PBE0": 0.009, "r²SCAN": 0.01, "PBEsol": 0.011, "PBEsol on the mesh": 0.012}, "spin_in_its_sphere_in_HSE06": {"s": 0.001, "p": 0.004}, "isotropic_a_MHz": {"HSE06": 2.46, "DD-PBE0": 2.54, "r²SCAN": 2.83, "PBEsol": 2.58, "PBEsol on the mesh": 2.48}, "core's_part_of_a_in_HSE06_MHz": -0.38, "axial_b_MHz": {"HSE06": 0.53, "DD-PBE0": 0.57, "r²SCAN": 0.61, "PBEsol": 0.66, "PBEsol on the mesh": 0.72}, "principal_values_in_HSE06_MHz": [3.52, 1.97, 1.88], "axis_of_b_in_HSE06": "0.71 -0.41 -0.58"}, {"nucleus": "²⁹Si", "count": 6, "place_Å": "-3.07 -0.02 -0.03", "from_the_nearest_atom_with_the_most_spin_Å": 3.07, "neighbours": "4 C at 1.83 to 1.90 Å", "spin_on_each_atom": {"HSE06": 0.024, "DD-PBE0": 0.026, "r²SCAN": 0.023, "PBEsol": 0.029, "PBEsol on the mesh": 0.03}, "spin_in_its_sphere_in_HSE06": {"p": -0.002, "d": 0.01}, "isotropic_a_MHz": {"HSE06": 1.98, "DD-PBE0": 1.03, "r²SCAN": 1.59, "PBEsol": -1.44, "PBEsol on the mesh": -2.5}, "axial_b_MHz": {"HSE06": -0.25, "DD-PBE0": -0.26, "r²SCAN": -0.24, "PBEsol": -0.26, "PBEsol on the mesh": -0.28}, "principal_values_in_HSE06_MHz": [2.45, 2.01, 1.48]}], "agreement_between_methods": {"about": "Each is against HSE06. The overlap is 1 − Σ|s − s′|/Σ(|s| + |s′|) over all atoms, and is 1 where their spins are the same. The counts and the mean are over the shells above that have a principal value of 5 MHz or more in HSE06, and the mean is of the changes' sizes, in the principal value whose axis lies nearest to that of HSE06's largest.", "DD-PBE0": {"overlap_of_the_atoms'_spins": 0.98, "shells_with_the_same_sign_of_a": "5 of 5", "same_strongest_shell": true, "mean_change_in_the_largest_principal_value_percent": 6}, "r²SCAN": {"overlap_of_the_atoms'_spins": 0.96, "shells_with_the_same_sign_of_a": "5 of 5", "same_strongest_shell": true, "mean_change_in_the_largest_principal_value_percent": 9}, "PBEsol": {"overlap_of_the_atoms'_spins": 0.93, "shells_with_the_same_sign_of_a": "5 of 5", "same_strongest_shell": true, "mean_change_in_the_largest_principal_value_percent": 19}}, "host_crystal": {"space_group": "P6_3mc", "primitive_cell_Å": ["3.0779 0.0000 0.0000", "-1.5390 2.6655 0.0000", "0.0000 0.0000 10.0772"], "supercell_matrix": [[0, 4, 0], [2, -1, -1], [-5, -2, 0]], "nearest_image_Å": 12.3}, "run_times": ["a rough start in PBEsol or PBEsol+U, an HSE06 relaxation, and the couplings in HSE06 and then in the three other methods, and in PBEsol on a mesh, in VASP (160 atoms): 5,328 s on 16 vCPUs (AMD EPYC).", "a rough start in PBEsol or PBEsol+U and an HSE06 relaxation of the other state, in VASP (160 atoms): 8,114 s on 16 vCPUs (AMD EPYC)."]}